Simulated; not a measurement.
{"material": "amorphous SiO₂/largely crystalline HfO₂ with an oxide layer of 50% La and 50% Zr", "family": "dipole layers between amorphous silica and largely crystalline hafnia", "design": {"dopant": "Zr", "codopant": "La", "share": 50}, "added_cations_1e14_per_cm2": {"La": 3.63, "Zr": 3.63}, "method": "Learned potentials made this structure. NEP89 quenched the two films, and PET-MAD relaxed them, and then, with every mass set to 25 u, melted the middle of the stack at 5000 K, held it at 3200 K for 4.5 ps, cooled it to 1400 K in 9 ps and then to 100 K, and relaxed it. r²SCAN at 500 eV (PAW, Γ point, dipole correction) then relaxed it for up to 12 steps, towards 0.12 eV/Å. Atoms tagged 0 stayed where the potentials put them, and those tagged 2 moved as one body. The undoped stacks' and crystalline oxides' values were calculated beforehand in the DFT code, with the same PAW files. A threshold shift is the vacuum step of a blank, which is the same stack with a layer of HfO₂, less this stack's.", "check_against_measurements": "This method missed its check: for six elements, differences between mean shifts were 0.32 V off, where 0.25 was allowed and predicting no change gives 0.44. That supports a large change's direction, and not its size. The other quantities are unchecked. No measured shift was compared for Zr.", "limits": "There is no silicon channel, gate metal or fixed charge, and the layer was put at the interface by hand. The potentials have no explicit long-range electrostatics. PET-MAD's energies favour large dipoles more than r²SCAN's do, so it probably exaggerates differences between layers. The slab's free faces can set its gap. The melt's height is fixed by an assumed volume for each oxide, which the added thickness mostly repeats.", "note": "This is one small glass. Its step scatters from glass to glass by 0.6 to 1.2 V, depending on the layer, so only the mean of many is a prediction. A state's shares are as the DFT code divides it among the atoms, and another division would give other shares.", "zero_of_the_shifts": "The blank only adds HfO₂ to HfO₂, which should shift nothing, yet its vacuum step lies 0.26 ± 0.05 V from that of the stack with no layer, for an unknown cause. So the zero of these shifts is unsure by about that much, and those from the blank were mostly more negative than the measured ones.", "threshold_shift_of_all_cells_V": {"mean": -0.437, "standard_error": 0.067, "cells": 128, "mean_from_the_stack_with_no_layer": -0.173}, "r2SCAN": {"vacuum_step_hafnia_less_silica_eV": -1.054, "slab_gap_eV": 4.111, "highest_filled_state_shares": {"O": 0.96, "Si": 0.0, "Hf": 0.04, "La": 0.0, "Zr": 0.0}, "lowest_empty_state_shares": {"O": 0.35, "Si": 0.01, "Hf": 0.07, "La": 0.3, "Zr": 0.27}, "threshold_shift_V": -0.626, "largest_force_left_eV_per_angstrom": 0.084, "dopants": {"La": {"effective_coordination_number": 5.0, "oxygen_bond_angstrom": 2.409, "share_of_its_oxygens_on_Si": 0.6, "share_of_its_oxygens_on_Hf": 0.33}, "Zr": {"effective_coordination_number": 6.09, "oxygen_bond_angstrom": 2.123, "share_of_its_oxygens_on_Si": 0.3, "share_of_its_oxygens_on_Hf": 0.8}}, "Si_O_Si_bridges": 38, "oxygens_on_one_Si": 20, "O_O_bonds": 0}, "structure_from_the_learned_potentials": {"cell_angstrom": [10.5, 10.5, 29.0], "elements": "O O Si O O Si O Si Si O O O Si O O O O O O O O O O Si O O O O O Si Si O Si Si O O O O Si O O O O Si Si O Si Si Si O O Si Si O Si O O O Si O O O Si O Si O O Si O O O Si O O Hf O O O Hf O Hf O O O O O O Hf O O Hf O O O O O Hf O Hf O Hf O Hf O Hf Hf O Hf Hf Hf O Hf O O Hf O O Hf O Hf O Hf O O O O O O O O Hf Hf O Hf O O O O Hf O Hf O O O La O Zr La O O O O O Zr O O O Zr O O La La O O O Zr", "tags": "1011100100000111101111000110011001011110001000101000001011010010000110101212212112111221121111211222112222122221212121221122122111121112222112121111111111111111111111", "positions_angstrom": [[7.045, 7.605, 11.522], [4.267, 9.809, 8.702], [2.84, 2.072, 15.459], [9.618, 4.403, 16.334], [0.275, 5.289, 12.318], [1.011, 0.326, 6.654], [6.202, 9.382, 6.781], [8.024, 0.203, 11.883], [4.406, 6.244, 7.123], [1.91, 1.123, 5.553], [3.037, 5.492, 7.514], [6.726, 3.792, 5.094], [10.164, 8.204, 6.542], [0.966, 6.582, 10.15], [1.648, 6.017, 15.023], [4.596, 7.5, 10.947], [8.891, 3.736, 11.246], [7.624, 4.59, 7.512], [2.36, 8.808, 10.077], [6.842, 10.082, 12.786], [1.62, 3.152, 15.684], [2.797, 0.903, 10.29], [8.337, 10.475, 7.772], [10.288, 6.881, 9.083], [7.386, 8.302, 8.82], [1.906, 3.977, 9.231], [8.464, 9.672, 10.716], [5.408, 3.419, 7.375], [9.9, 5.67, 8.077], [3.198, 8.204, 11.325], [5.658, 7.064, 12.13], [10.489, 1.35, 7.36], [3.357, 1.663, 6.08], [0.77, 6.759, 11.785], [8.288, 2.269, 6.44], [3.955, 5.206, 14.31], [5.743, 5.465, 12.381], [9.674, 3.339, 13.797], [7.956, 8.175, 10.327], [9.252, 4.658, 5.59], [2.946, 2.609, 7.361], [0.332, 9.541, 5.928], [2.426, 6.961, 12.182], [2.288, 4.052, 7.689], [7.985, 3.82, 6.121], [8.599, 2.178, 9.076], [7.886, 2.849, 10.356], [4.647, 9.438, 7.16], [2.78, 10.173, 9.252], [0.233, 6.815, 5.907], [1.908, 10.267, 7.879], [6.268, 4.406, 8.365], [8.918, 1.454, 7.678], [4.84, 5.424, 5.757], [3.709, 4.185, 19.231], [10.433, 8.205, 8.156], [4.057, 5.231, 18.045], [6.604, 3.74, 9.809], [7.622, 9.087, 7.435], [9.096, 7.064, 10.168], [4.16, 0.255, 6.307], [5.475, 5.844, 8.332], [10.148, 3.754, 12.308], [4.175, 7.852, 6.913], [10.364, 5.351, 6.545], [8.543, 8.26, 6.382], [1.026, 4.237, 6.688], [5.154, 4.401, 13.493], [0.463, 9.959, 18.334], [4.233, 2.712, 5.163], [7.35, 1.591, 11.269], [5.255, 3.833, 5.779], [1.361, 5.257, 17.654], [6.363, 0.843, 23.846], [10.066, 2.578, 15.528], [6.366, 4.342, 23.856], [1.112, 0.841, 23.847], [5.162, 0.852, 20.224], [2.408, 9.583, 23.478], [0.184, 8.119, 12.39], [8.269, 7.822, 17.753], [9.134, 2.591, 22.087], [7.601, 3.766, 18.716], [3.744, 7.025, 16.297], [5.398, 9.71, 18.13], [8.805, 7.843, 23.899], [6.412, 6.089, 21.894], [6.24, 2.478, 15.971], [3.102, 2.767, 18.63], [6.408, 9.593, 21.889], [1.103, 6.106, 19.647], [0.908, 7.882, 17.009], [5.192, 8.054, 20.177], [8.312, 8.978, 19.434], [6.412, 2.599, 21.892], [5.606, 2.072, 17.904], [9.404, 4.207, 18.33], [1.16, 6.087, 21.894], [2.41, 2.587, 23.48], [6.364, 7.844, 23.848], [9.274, 0.473, 18.608], [4.591, 3.144, 12.617], [7.66, 9.589, 23.473], [3.88, 9.585, 22.087], [10.246, 0.841, 22.373], [7.661, 2.589, 23.477], [8.208, 1.91, 16.035], [7.66, 6.09, 23.48], [2.409, 6.085, 23.482], [10.245, 7.84, 22.374], [3.554, 7.837, 23.905], [6.433, 2.548, 19.734], [3.558, 4.335, 23.906], [0.76, 2.648, 11.923], [4.994, 7.837, 22.377], [10.428, 4.244, 20.104], [3.883, 6.087, 22.094], [2.963, 4.941, 16.27], [1.112, 7.837, 23.85], [10.249, 4.34, 22.377], [2.413, 4.511, 20.14], [1.637, 9.233, 19.797], [8.805, 0.837, 23.898], [9.132, 9.591, 22.081], [6.423, 7.293, 17.788], [3.553, 0.832, 23.9], [1.163, 2.597, 21.893], [8.94, 7.499, 15.842], [5.021, 4.024, 20.164], [2.449, 0.693, 19.848], [6.486, 9.623, 19.84], [4.999, 4.339, 22.381], [10.33, 2.316, 18.096], [1.31, 2.439, 19.814], [5.875, 0.854, 15.011], [3.885, 2.59, 22.093], [1.158, 9.588, 21.891], [8.808, 4.338, 23.9], [4.994, 0.837, 22.375], [10.4, 0.986, 20.304], [0.056, 6.324, 16.215], [1.116, 4.34, 23.855], [3.318, 9.429, 12.373], [9.133, 6.09, 22.09], [4.848, 0.735, 12.881], [7.678, 0.972, 19.696], [1.476, 9.68, 16.498], [2.726, 3.116, 11.001], [2.113, 8.958, 14.716], [0.174, 0.505, 15.407], [2.981, 9.359, 18.072], [6.278, 3.87, 14.542], [2.642, 7.383, 19.503], [3.278, 7.326, 14.367], [5.107, 7.708, 13.52], [2.839, 0.892, 16.594], [8.417, 9.836, 17.132], [3.973, 0.724, 18.413], [9.236, 0.433, 12.923], [2.812, 1.355, 14.014], [1.038, 10.316, 12.961], [8.076, 10.057, 14.939], [0.213, 7.838, 20.262], [9.549, 6.258, 18.305], [4.07, 3.082, 15.868], [4.457, 7.712, 18.257]]}, "structure_after_r2SCAN": {"cell_angstrom": [10.5, 10.5, 29.0], "elements": "O O Si O O Si O Si Si O O O Si O O O O O O O O O O Si O O O O O Si Si O Si Si O O O O Si O O O O Si Si O Si Si Si O O Si Si O Si O O O Si O O O Si O Si O O Si O O O Si O O Hf O O O Hf O Hf O O O O O O Hf O O Hf O O O O O Hf O Hf O Hf O Hf O Hf Hf O Hf Hf Hf O Hf O O Hf O O Hf O Hf O Hf O O O O O O O O Hf Hf O Hf O O O O Hf O Hf O O O La O Zr La O O O O O Zr O O O Zr O O La La O O O Zr", "tags": "1011100100000111101111000110011001011110001000101000001011010010000110101212212112111221121111211222112222122221212121221122122111121112222112121111111111111111111111", "positions_angstrom": [[7.004, 7.521, 11.51], [4.267, 9.809, 8.702], [2.524, 2.037, 15.285], [9.26, 4.364, 16.17], [0.374, 5.001, 12.168], [1.011, 0.326, 6.654], [6.202, 9.382, 6.781], [7.802, 0.145, 11.834], [4.406, 6.244, 7.123], [1.91, 1.123, 5.553], [3.037, 5.492, 7.514], [6.726, 3.792, 5.094], [10.164, 8.204, 6.542], [0.964, 6.518, 10.112], [1.349, 6.033, 14.844], [4.55, 7.54, 10.924], [8.74, 3.782, 11.193], [7.624, 4.59, 7.512], [2.307, 8.799, 10.039], [6.505, 10.019, 12.549], [1.29, 3.098, 15.519], [2.84, 0.867, 10.355], [8.337, 10.475, 7.772], [10.288, 6.881, 9.083], [7.386, 8.302, 8.82], [1.901, 3.958, 9.228], [8.424, 9.624, 10.74], [5.408, 3.419, 7.375], [9.9, 5.67, 8.077], [3.094, 8.119, 11.279], [5.58, 7.056, 12.123], [10.489, 1.35, 7.36], [3.357, 1.663, 6.08], [0.742, 6.565, 11.747], [8.288, 2.269, 6.44], [3.713, 5.23, 14.186], [5.603, 5.451, 12.342], [9.404, 3.287, 13.715], [7.923, 8.124, 10.33], [9.252, 4.658, 5.59], [2.946, 2.609, 7.361], [0.332, 9.541, 5.928], [2.394, 6.801, 12.08], [2.288, 4.052, 7.689], [7.985, 3.82, 6.121], [8.599, 2.178, 9.076], [7.804, 2.823, 10.315], [4.647, 9.438, 7.16], [2.78, 10.174, 9.257], [0.233, 6.815, 5.907], [1.908, 10.267, 7.879], [6.268, 4.406, 8.365], [8.918, 1.454, 7.678], [4.84, 5.424, 5.757], [3.291, 4.137, 19.039], [10.433, 8.205, 8.156], [3.673, 5.184, 17.866], [6.533, 3.706, 9.789], [7.622, 9.087, 7.435], [9.087, 7.041, 10.158], [4.16, 0.255, 6.307], [5.475, 5.844, 8.332], [9.963, 3.596, 12.248], [4.175, 7.852, 6.913], [10.364, 5.351, 6.545], [8.543, 8.26, 6.382], [1.026, 4.237, 6.688], [4.949, 4.413, 13.436], [0.043, 9.968, 18.173], [4.233, 2.712, 5.163], [7.264, 1.563, 11.203], [5.255, 3.833, 5.779], [1.002, 5.255, 17.431], [5.921, 0.8, 23.651], [9.742, 2.499, 15.462], [5.924, 4.3, 23.661], [0.669, 0.798, 23.652], [4.746, 0.81, 20.042], [1.965, 9.541, 23.283], [0.097, 7.868, 12.392], [7.89, 7.722, 17.614], [8.691, 2.548, 21.892], [7.18, 3.693, 18.507], [3.405, 7.035, 16.156], [4.99, 9.662, 17.944], [8.362, 7.8, 23.704], [5.969, 6.047, 21.7], [5.938, 2.415, 15.865], [2.687, 2.725, 18.43], [5.966, 9.55, 21.694], [0.689, 6.071, 19.444], [0.435, 7.855, 16.868], [4.774, 8.006, 20.004], [7.865, 8.849, 19.278], [5.97, 2.556, 21.698], [5.187, 2.008, 17.734], [8.981, 4.17, 18.15], [0.717, 6.044, 21.7], [1.968, 2.544, 23.285], [5.921, 7.801, 23.653], [8.871, 0.536, 18.317], [4.395, 3.154, 12.546], [7.217, 9.547, 23.278], [3.437, 9.543, 21.892], [9.803, 0.798, 22.178], [7.218, 2.546, 23.282], [7.9, 1.798, 16.112], [7.218, 6.047, 23.285], [1.966, 6.042, 23.287], [9.803, 7.797, 22.179], [3.111, 7.794, 23.71], [6.018, 2.486, 19.552], [3.116, 4.292, 23.712], [0.413, 2.352, 11.837], [4.552, 7.794, 22.182], [10.004, 4.191, 19.914], [3.44, 6.044, 21.899], [2.623, 4.919, 16.08], [0.669, 7.794, 23.655], [9.806, 4.297, 22.182], [1.994, 4.469, 19.945], [1.199, 9.194, 19.629], [8.362, 0.794, 23.703], [8.689, 9.548, 21.886], [6.032, 7.235, 17.615], [3.11, 0.789, 23.705], [0.72, 2.554, 21.698], [8.523, 7.412, 15.66], [4.598, 3.959, 19.974], [2.021, 0.663, 19.688], [6.091, 9.569, 19.652], [4.557, 4.296, 22.186], [9.998, 2.323, 17.868], [0.897, 2.406, 19.632], [5.595, 0.824, 14.832], [3.442, 2.547, 21.898], [0.716, 9.545, 21.696], [8.365, 4.295, 23.706], [4.551, 0.794, 22.18], [9.933, 0.993, 20.086], [-0.294, 6.279, 16.003], [0.673, 4.297, 23.66], [3.101, 9.239, 12.448], [8.69, 6.047, 21.896], [4.561, 0.711, 12.687], [7.258, 0.901, 19.436], [1.123, 9.635, 16.392], [2.417, 3.14, 11.122], [1.795, 8.922, 14.636], [-0.102, 0.477, 15.315], [2.562, 9.328, 17.942], [6.035, 3.878, 14.523], [2.215, 7.345, 19.323], [3.071, 7.369, 14.234], [5.018, 7.684, 13.52], [2.533, 0.836, 16.393], [8.051, 9.721, 16.977], [3.556, 0.684, 18.262], [8.896, 0.29, 13.014], [2.505, 1.351, 13.814], [0.737, 10.21, 12.914], [7.588, 9.81, 14.826], [-0.214, 7.796, 20.065], [9.173, 6.184, 18.151], [3.754, 3.046, 15.666], [4.072, 7.667, 18.106]]}, "run_times": ["melt and quench of 2 cells with the learned potential PET-MAD, 64 runs (166 atoms): 2,901 to 5,282 s each on 4 vCPUs (AMD EPYC, Intel Xeon).", "r²SCAN relaxation, 128 runs (166 atoms): 140 to 1,942 s each on 16 vCPUs (AMD EPYC, Intel Xeon).", "HSE06 single point, 4 runs (166 atoms): 425 to 568 s each on 16 vCPUs (AMD EPYC)."]}